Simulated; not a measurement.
{"formula": "SrPdPtIn", "space_group": "R3m", "property": "Bader charges", "method": {"name": "r²SCAN, with Bader's analysis of the density", "program": "our DFT code", "known_error": "In our tests on over 100 crystals, our DFT code's and VASP's mean charges of an element differed by 0.01 e in the median, and by about 0.3 e at most, in perchlorates, where our DFT code's match a calculation with all the electrons."}, "notes": ["A Bader charge is not an oxidation state: in a salt it's usually smaller, and in an alloy it also counts how the atoms share the space.", "Our own script averages the atoms' charges, and gives any maximum of the density on a bond between two like atoms of a non-metal or metalloid to those atoms.", "Electrons between the atoms, as in an electride, count as an atom's unless the density has a maximum there.", "The values leave out spin–orbit coupling."], "structure": {"cell": {"a": 4.622, "c": 15.538}, "sites": [["Sr", "3a", 0, 0, 0], ["Pd", "3a", 0, 0, 0.1974], ["Pt", "3a", 0, 0, 0.8004], ["In", "3a", 0, 0, 0.4959]], "relaxed_in": "r²SCAN", "starting_structure": "a calculated one from the Alexandria database"}, "values": {"mean_charges_e": {"Sr": 1.42, "Pd": -0.7, "Pt": -1.19, "In": 0.46}, "mean_basin_volumes_Å3": {"Sr": 20.1, "Pd": 24.9, "Pt": 28.8, "In": 22.0}}, "ground_state": {"method": "r²SCAN", "program": "our DFT code", "energy_above_hull_meV_per_atom": 62, "magnetic_order": "none"}, "run_times": {"this_property": ["Our DFT code, r²SCAN single point with Bader charges (4 atoms, 2,560 k-points): 35 s on 4 vCPUs (AMD EPYC)."]}}